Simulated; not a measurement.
{"formula": "C13H20N2O", "space_group": "P-1", "property": "point defect", "of": {"defect": "O vacancy"}, "method": {"name": "r²SCAN+rVV10 supercell at one k-point, searched from several starting structures in PBEsol, corrected for its size, and set against HSE06's band edges", "program": "VASP 6.6.1, with our DFT code for the band edges and the permittivity, and pydefect 0.10.1 for the correction", "known_error": "Seven anion vacancies' levels were 0.6 eV from measured ones on average; formation energies were 0.5 eV off for Schottky and Frenkel pairs, nearly all in halides, and a like calculation of neutral oxygen vacancies was 0.8 eV off."}, "notes": ["Charges from +2 to −2 were calculated, in a supercell of 216 atoms whose images lie 12.5 Å apart. There, at one mean-value k-point, away from Γ, VASP relaxed eleven defect structures with PBEsol, and then, with r²SCAN+rVV10, the best at each charge that the defect held. A relaxation stops, often at its first step in the second functional, once it is predicted to gain under 4 meV more in the first or 8 meV in the second, and that gain is counted. One that runs out of steps may have up to 50 meV left. The size correction (after Kumagai and Oba) uses a static permittivity of 2.9 to 3.1 by axis.", "The remaining notes are on the crystal's structure and ground state.", "In a crystal of molecules, the gap in r²SCAN+rVV10 was typically 35 to 45% narrower than by G₀W₀ in our tests."], "caution": "Some of these results are doubtful; see the notes after them.", "values": {"host_band_gap_eV": 5.29, "stable_charges": [1, 0, -1], "further_charges_may_be_stable": true, "transition_levels": [{"charges": "+1/0", "above_valence_band_eV": null, "below_conduction_band_eV": null}, {"charges": "0/-1", "above_valence_band_eV": 3.17, "below_conduction_band_eV": 2.11}], "formation_energy_with_fermi_level_at_valence_band_top_eV": {"+1": null, "0": 1.77, "-1": 4.94, "-2": 10.95}, "formation_energy_with_fermi_level_in_mid_gap_eV": 1.77, "growth_for_these_energies": {"chemical_potentials_from_elements_at_0_K_eV": {"O": -2.62}, "in_equilibrium_with": ["the phases into which the crystal would decompose, in its place", "elemental C", "solid CH₄ from the Materials Project", "solid NH₃ from the Materials Project", "solid NH₃·H₂O"]}, "unpaired_electrons": {"+1": 1, "0": 0, "-1": 1}, "capture_of_a_carrier": {"charge_before": -1, "captures": "hole", "zero_phonon_line_eV": 3.18, "relaxation_energy_eV": 0.54, "mean_phonon_energy_meV": 137, "huang_rhys_factor": null, "classical_barrier_to_nonradiative_capture_eV": 3.22, "emission_peak_if_radiative_eV": 2.64, "emission_width_at_300_K_eV": 0.64}}, "structure": {"cell": {"a": 6.942, "b": 8.027, "c": 10.861, "alpha": 89.12, "beta": 87.48, "gamma": 67.04}, "sites": [["C", "2i", 0.096, 0.2055, 0.2237], ["C", "2i", 0.1454, 0.7056, 0.7964], ["C", "2i", 0.1772, 0.6053, 0.9201], ["C", "2i", 0.1994, 0.2007, 0.4363], ["C", "2i", 0.2024, 0.3397, 0.2365], ["C", "2i", 0.1994, 0.3736, 0.3754], ["C", "2i", 0.2043, 0.8081, 0.2443], ["C", "2i", 0.2061, 0.9217, 0.3525], ["C", "2i", 0.2297, 0.8514, 0.8047], ["C", "2i", 0.2637, 0.5712, 0.6937], ["C", "2i", 0.2653, 0.9331, 0.9078], ["C", "2i", 0.3328, 0.0709, 0.8671], ["C", "2i", 0.3373, 0.0689, 0.7401], ["H", "2i", 0.0769, 0.8745, 0.183], ["H", "2i", 0.0598, 0.4899, 0.4044], ["H", "2i", 0.081, 0.6926, 0.9946], ["H", "2i", 0.0857, 0.2262, 0.514], ["H", "2i", 0.1252, 0.4639, 0.1849], ["H", "2i", 0.137, 0.4872, 0.9151], ["H", "2i", 0.1672, 0.1151, 0.1456], ["H", "2i", 0.1956, 0.6838, 0.2798], ["H", "2i", 0.2147, 0.4575, 0.6941], ["H", "2i", 0.2409, 0.6332, 0.6024], ["H", "2i", 0.2436, 0.8974, 1.0019], ["H", "2i", 0.2648, 0.9062, 0.6132], ["H", "2i", 0.3412, 0.5585, 0.9439], ["H", "2i", 0.3529, 0.7728, 0.1916], ["H", "2i", 0.3347, 0.3999, 0.4019], ["H", "2i", 0.3535, 0.1162, 0.4694], ["H", "2i", 0.3634, 0.2763, 0.1995], ["H", "2i", 0.3757, 0.1585, 0.9245], ["H", "2i", 0.3833, 0.1483, 0.6731], ["H", "2i", 0.4312, 0.5168, 0.7094], ["O", "2i", 0.2689, 0.8473, 0.4526], ["N", "2i", 0.15, 0.1012, 0.3386], ["N", "2i", 0.2755, 0.9356, 0.7035]], "relaxed_in": "r²SCAN+rVV10", "starting_structure": "a measured one from the Crystallography Open Database"}, "ground_state": {"method": "r²SCAN+rVV10", "program": "our DFT code", "energy_above_hull_meV_per_atom": 108, "magnetic_order": "none"}, "notes_on_the_results": {"notes": ["Aligned by the mean electrostatic potential, HSE06's valence-band top lies 0.40 eV below r²SCAN+rVV10's, and its conduction-band bottom 0.50 eV above r²SCAN+rVV10's, whose gap is 4.39 eV with the supercell's settings. Unless it is said below, a deep level stays put while those edges move, so its depth changes by that edge's shift.", "At a charge of +1 the hole has a wide orbital made of the band's own states, so that hole's energy is counted from the valence-band top, and moves with it from r²SCAN to HSE06. It isn't clear whether one of its orbitals shifts with a band edge from r²SCAN to HSE06, which leaves its donor level (between 4.62 and 5.02 eV below the conduction-band bottom) unsettled.", "At a charge of 0, one H atom nearby moves 1.6 Å, into the empty site, and then has 1 C at 1.10 Å. At a charge of −1, with one unpaired electron and 57% of the atoms' spin on one C, one H atom nearby moves 1.7 Å, into the empty site, and then has 1 C at 1.09 Å. At a charge of +1, with one unpaired electron and 77% of the atoms' spin on two C and one N, one H atom nearby moves 1.7 Å, into the empty site, and then has 1 C at 1.10 Å.", "At a charge of −2 it or the atoms near it can rearrange, but the best such structure that was found misses being stable by 0.72 eV where it comes nearest: one H atom nearby moves 2.4 Å, into the empty site, and then has 1 C at 1.11 Å.", "By these energies the crystal can't form from H₂, N₂ and O₂ at 1000 K and 1 bar (−0.71 eV for H, −1.03 eV for N and −1.10 eV for O), so, of the growths that its competing phases allow, the one that needs the least of those gases is taken, whether or not it is the best. These energies put the crystal 108 meV per atom above its competing phases of other formulas, so it is taken as level with them, which narrows the chemical potentials' range or fixes them.", "At a charge of −1 the defect can capture a hole from the valence-band top, which frees 3.18 eV. The atoms then move, by 2.0 amu^½ Å in mass-weighted distance, and give 0.54 eV to phonons, so the emission peaks at 2.64 eV. Of that relaxation, 0.07 eV is the correction for the cell's size, mostly for the ions' polarisation beyond it. The motion and its forces are only those within the cell. By the forces that set off that motion, the phonons' mean energy is 137 meV, and so the Huang–Rhys factor is 3.9. That makes the band 0.64 eV wide at half its height in the cold, and 0.64 eV at 300 K. The two states' parabolas cross 3.2 eV up, which is the classical barrier to capture without light. Any error in HSE06's gap passes into these energies. Stiff modes rule the phonons' mean energy, and far softer ones the atoms' motion, so that Huang–Rhys factor can't be trusted. The hole is taken from its band's edge, though by this method it first traps itself in this crystal, by perhaps 0.20 eV, which would lower the zero-phonon line by as much. In our tests in GaN, this method's emission peaks were 0.15 to 0.9 eV too low.", "These numbers aren't settled, and are only for information. With the Fermi level at the valence-band top, the formation energy came out at 1.51 eV at a charge of +1. Counted from the valence-band top, the runs put the level (+1/0) at 0.26 eV.", "With the Fermi level at the valence-band top, the formation energy is 3.01 eV at a charge of +2. By these runs that charge is never stable, and in a larger cell the defect may not keep it.", "With the Fermi level less than 0.34 eV below the conduction-band bottom its energy is below zero, so it would form until it had pushed the Fermi level back. No growth is in equilibrium with so unstable a crystal. Its own atoms' chemical potentials are on average 0.11 eV higher than those that are used, and one element's may be many times that, which would shift the formation energies, but not the levels.", "The size correction reaches 2.2 eV, so the energy at a charge of −2 is less sure. Only the nearest neighbours are listed, so longer bonds may be left out. HSE06 often makes so wide a gap too narrow, by a few tenths of an eV or, in the widest, by over 2 eV, so levels may lie further from one edge or both than is given, and one just inside the true gap may be missed. The edges' error also passes into the formation energies of charged states, and of those with a shallow or localised carrier.", "The remaining notes are on the crystal's structure and ground state.", "Its volume ends 6% smaller than in the measured structure from which it began. The calculation leaves out thermal and zero-point expansion."]}, "run_times": {"this_property": ["Our DFT code, r²SCAN single point, 2 runs (72 atoms): 5 s (18 k-points) and 18 s (80 k-points) on 16 vCPUs (AMD EPYC).", "Our DFT code, r²SCAN single point with band energies, 4 runs (72 atoms): from 13 s (18 k-points, bands at 46 k-points) to 25 s (48 k-points, bands at 4 k-points) on 16 vCPUs, summing to 68 s.", "Our DFT code, HSE06 single point with band energies (72 atoms, 12 k-points, bands at 2 k-points): 5.1 min on 16 vCPUs (Intel Xeon).", "Our DFT code, r²SCAN DFPT Γ-point phonons, permittivity and Born charges with their ground state (72 atoms, 18 k-points, further k-points of its own for the field's response): 3.5 min on 16 vCPUs (Intel Xeon).", "pydefect, finite-size charge corrections, 15 runs: 2 to 3 s each on 4 vCPUs, summing to 34 s.", "Its runs, timed or not, include those on the perfect crystal, and any on an element, but not those behind its hull of competing phases."]}}